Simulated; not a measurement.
{"step": "AlH2F* → AlHF* + H*", "face": "γ-TiAl(110)", "about": "Part of a network of reactions for the thermal atomic layer deposition of TiAl on itself. The slab was cut from the crystal at rev-vdW-DF2's lattice (a = 2.808, c = 4.064 Å), and is 8.4 Å thick, with its lowest 57% of atoms held and Al outermost. Its indices are those of the usual four-atom cell, whose a is √2 times that one. In rev-vdW-DF2 it had the lowest surface energy, by only 1 to 3%, of 8 endings of 5 low-index faces that aren't polar, each in its smallest cell, at chemical potentials midway between those of the film's equilibria with its two neighbouring solids. In rev-vdW-DF2's tests of this slab with Cl, CO and an adatom, a finer k-mesh than the energies' moved an energy of adsorption by up to 0.02 eV (1.3%), a wider cell (where the site was the same) by 0.02 eV (1.4%), and more held layers by 0.09 eV (6.0%), where the percentages are of those energies' mean size. The film is taken to be this form of the crystal, though it may grow in another, or be amorphous. The clean slab has no moment in rev-vdW-DF2, but r²SCAN+rVV10 has a magnetic state that is 5 meV an atom lower, which isn't used.", "method": "Plane-wave PAW DFT in our DFT code. rev-vdW-DF2 made the structures and vibrations, from starts that learned potentials proposed, and r²SCAN+rVV10, optB88-vdW and RPBE are single points on those structures. optB88-vdW is close kin to rev-vdW-DF2, so their agreement shows little, and RPBE has no dispersion, so it binds large fragments too weakly. A star marks what is adsorbed. Each fragment is alone in its cell on a clean face, where a film that grows is crowded and rough. Energies are electronic, with no zero-point energy unless they say so. The slab is Al48Ti36, with its lowest 48 atoms held, in a cell of 1.37 nm² by 25 Å, with a dipole correction. Its k-mesh is 2×2 shifted for structures and 3×3 for energies, which are extrapolated from a Gaussian smearing of 0.2 eV. Each energy had a search for lower electronic states. rev-vdW-DF2's also tested for a magnet, and the other methods have spin only where it found one. Wavenumbers are with the slab held still, so by the reduced mass the stretch of a bond to one of its atoms is too low, by up to about half where that atom is much the lighter. Reactants and products are each at their lowest found, and apart, from runs that aren't among those timed here. Free molecules and solids were relaxed in rev-vdW-DF2 too, in cells and meshes of their own, and each method has one cutoff for them and the slab. Atoms count as bonded within 1.22 times the sum of their covalent radii plus 0.1 Å, and hollows of different stacking aren't told apart.", "search": "The learned potential PET-MAD began 18 scans and 40 guesses with the bonds half made, and refined the lowest, which it also tried at 24 other places. Another learned potential climbed from 32 copies of the lowest tops. DFT tried 4 of the lowest paths, and a lower one may exist. Moves between sites and conformers are taken to be faster than the step. One calculator jumped between all these structures, which is the likely cause of any warning on its trajectory's energy.", "known_errors": ["Against 15 barriers of small molecules on Ru, Rh, Ir and NiAl, derived from measurements (three are those of functionals that match molecular beams, one of them RPBE), the mean absolute error was 0.41 eV (46% of the mean size) in rev-vdW-DF2, 0.50 (55%) in r²SCAN+rVV10, 0.35 (39%) in optB88-vdW and 0.16 (18%) in RPBE. On average rev-vdW-DF2 put the 7 from the gas 0.56 eV (77%) too low, the 5 splittings on the surface 0.29 eV (31%) too low and the 3 recombinations 0.28 eV (22%) too high. In rev-vdW-DF2, 29 differences between them of over 0.2 eV (0.87 on average) were 58% off, and 86% had the right sign. So rev-vdW-DF2 missed our pass mark (0.2 eV and 25%, with differences under 50% off and 85% right in sign). RPBE met it. Trends between faces are barely tested. No measured case had a halogen, a precursor or a large ligand, or was on Mo or a silicide.", "In all 26 whole reactions that were checked against tabulated enthalpies (of metal halides, carbonyls and RuO₄), all four methods put the way from the gaseous precursor to the film too far uphill, by a mean 1.6 to 1.9 eV a molecule (47% to 57% of the mean size). Their spread doesn't show this error, and how it's shared among the steps is unknown.", "A random 162 steps were searched again on PET-MAD alone, about three times as hard and from another seed. In rev-vdW-DF2 its top was over 0.1 eV lower (about 14% of a typical barrier) in 24, and that much higher in 11. Only 10 of the lower ones were converged saddles that lead to the products, and those were at most 0.5 eV lower.", "As a test of the program alone, VASP made r²SCAN+rVV10 single points on the same structures for 1099 steps of smaller fragments without spin. Its barriers differed from our DFT code's by a mean 0.004 eV (0.6% of their mean size), and by at most 0.03."], "outcome": "The top is a saddle that was converged on DFT's forces, with a negative curvature along its mode. DFT relaxations from its two sides gave the structures before and after it. Those could stop at 0.05 eV/Å, so either may be a shelf and no true minimum.", "top_above_the_reactants_eV": {"rev-vdW-DF2": 0.16, "r²SCAN+rVV10": 0.16, "optB88-vdW": 0.18, "RPBE": 0.16, "range": "0.02 eV, 12% of their mean size (0.02 eV without RPBE)"}, "top_above_the_free_molecule_eV": {"rev-vdW-DF2": -1.83, "r²SCAN+rVV10": -2.12, "optB88-vdW": -1.74, "RPBE": -1.39, "range": "0.73 eV, 41% of their mean size (0.38 eV without RPBE)", "signs": "agree"}, "reaction_energy_eV": {"rev-vdW-DF2": -0.36, "r²SCAN+rVV10": -0.4, "optB88-vdW": -0.36, "RPBE": -0.31, "range": "0.09 eV, 25% of their mean size (0.04 eV without RPBE)", "signs": "agree"}, "rates": {"about": "By transition-state theory, at kT/h over the highest in free energy of the top and the two sides, with no tunnelling, diffusion or count of equivalent paths. Where two fragments meet, a constant is per site, and is to be multiplied by both coverages. The adsorbate's atoms vibrate harmonically on a rigid slab, with imaginary modes and those under 50 cm⁻¹ raised to that, which understates the entropy of what is loosely bound.", "°C": [200, 300, 400], "forward": {"rev-vdW-DF2_zero_point_change_to_the_top_eV": -0.07, "rev-vdW-DF2_prefactor_over_the_top_at_300_°C_per_s": "1.2e+13", "log10_rate_constant_per_s": {"rev-vdW-DF2": [12.1, 12.3, 12.5], "r²SCAN+rVV10": [12.1, 12.3, 12.5], "optB88-vdW": [11.9, 12.2, 12.4], "RPBE": [12.1, 12.4, 12.5], "range": [0.2, 0.2, 0.1], "range_without_RPBE": [0.2, 0.1, 0.1]}}, "backward": {"rev-vdW-DF2_zero_point_change_to_the_top_eV": -0.03, "rev-vdW-DF2_prefactor_over_the_top_at_300_°C_per_s": "2.1e+13", "log10_rate_constant_per_s": {"rev-vdW-DF2": [8.0, 9.0, 9.6], "r²SCAN+rVV10": [7.6, 8.6, 9.4], "optB88-vdW": [7.9, 8.9, 9.5], "RPBE": [8.7, 9.5, 10.1], "range": [1.1, 0.9, 0.7], "range_without_RPBE": [0.4, 0.4, 0.2]}}, "from_the_gas": {"about": "Of an ideal gas that is trapped at every collision, and then either leaves or takes this step, on 15 sites a nm².", "collisions_per_site_and_s_at_10_Pa": [12000.0, 11000.0, 9800.0], "log10_chance_per_collision": {"rev-vdW-DF2": [0.0, 0.0, 0.0], "r²SCAN+rVV10": [0.0, 0.0, 0.0], "optB88-vdW": [0.0, 0.0, 0.0], "RPBE": [0.0, 0.0, 0.0], "range": [0.0, 0.0, 0.0], "range_without_RPBE": [0.0, 0.0, 0.0]}}}, "in_rev-vdW-DF2": {"apart": {"AlH2F*": "Al to 4 Al and 1 Ti; H to 1 Al and 2 Ti; H to 1 Al", "AlHF*": "Al to 4 Al and 1 Ti; F to 1 Al", "H*": "H to 1 Al and 2 Ti"}, "along_the_path": {"before": {"eV_against_the_top_on_the_structures_mesh": -0.02, "parting_Al1–H3_Å": 1.93, "bonded": "Al to 2 Al and 2 Ti; H to 1 Al and 1 Ti; H to 1 Al"}, "top": {"eV_against_the_top_on_the_structures_mesh": 0.0, "parting_Al1–H3_Å": 2.13, "bonded": "Al to 2 Al and 2 Ti; H to 1 Al and 1 Ti; H to 1 Al"}, "after": {"eV_against_the_top_on_the_structures_mesh": -0.44, "parting_Al1–H3_Å": 3.95, "bonded": "Al to 3 Al and 1 Ti; H to 1 Al and 2 Ti; H to 1 Al"}}, "at_the_top": {"bonds_to_the_slab_Å": {"Al1–Al(s)": [2.54, 2.7], "Al1–Ti(s)": [2.69, 2.94], "H3–Al(s)": [1.87], "H3–Ti(s)": [1.9], "H4–Al(s)": [1.73]}, "own_bonds_Å": {"Al1–F2": 1.68, "Al1–H4": 1.79}, "bader_charge_e": -1.44, "bader_charges_e": {"Al1": 1.12, "F2": -0.89, "H3": -0.79, "H4": -0.89}, "work_function_eV": {"clean": 4.29, "with_it": 4.64}, "d_band_centre_of_the_bonded_atoms_when_clean_eV": 1.13, "largest_move_of_a_slab_atom_Å": 0.4, "wavenumbers_cm-1": "388i 40 98 127 199 265 531 773 805 1109 1207 1362", "structure_Å": "Al1 0.00 0.00 1.24; F2 0.69 0.11 2.77; H3 -0.37 1.95 0.46; H4 -1.71 -0.12 1.77; Ti(s) 0.13 -1.60 -1.22; Ti(s) 0.08 1.13 -1.20; Al(s) -2.27 -0.33 0.15; Al(s) 2.37 -0.25 -0.03; Al(s) -2.08 2.53 -0.02"}}, "notes": ["No barrier was sought between the gas and its adsorbed state."], "doubts": ["Some of these results are doubtful; see the notes after them."], "notes_on_the_results": {"doubts": ["AlH2F* is 0.12 eV higher in rev-vdW-DF2 in the lowest pose found with no bond past the usual limit."]}, "run_times": ["a search for a fragment's poses with the learned potential PET-MAD (88 atoms): 183 s on 16 vCPUs (Intel Xeon).", "a search for a step's saddles with the learned potential PET-MAD (88 atoms): 1,065 s on 16 vCPUs (Intel Xeon).", "rev-vdW-DF2 search for a saddle and its ends in our DFT code, with the learned potential PET-MAD choosing the steps, 2 runs (88 atoms): 721 to 1,887 s each on 16 vCPUs (AMD EPYC, Intel Xeon).", "rev-vdW-DF2 relaxation of a slab in our DFT code (84 atoms): 24 s on 16 vCPUs (AMD EPYC).", "rev-vdW-DF2 single point on a slab in our DFT code, with a search for lower electronic states, 3 runs (84 to 88 atoms): 22 to 260 s each on 16 vCPUs (AMD EPYC).", "r²SCAN+rVV10 single point on a slab in our DFT code, with a search for lower electronic states, 2 runs (84 to 88 atoms): 85 to 121 s each on 16 vCPUs (AMD EPYC).", "optB88-vdW single point on a slab in our DFT code, with a search for lower electronic states, 2 runs (84 to 88 atoms): 35 to 57 s each on 16 vCPUs (AMD EPYC, Intel Xeon).", "RPBE single point on a slab in our DFT code, with a search for lower electronic states, 2 runs (84 to 88 atoms): 26 to 33 s each on 16 vCPUs (AMD EPYC).", "searches for saddles and their ends with a learned potential, and not DFT (88 atoms): 18 s on one shared H100.", "rev-vdW-DF2 force constants of an adsorbate by finite differences in our DFT code (88 atoms): 253 s on 16 vCPUs (AMD EPYC)."]}